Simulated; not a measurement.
{"formula": "DyAsS", "space_group": "Pnma", "property": "band gap", "method": {"name": "HSE06, without phonons or spin–orbit coupling", "program": "our DFT code", "known_error": "In our tests HSE06 closed several narrow gaps, of up to 0.3 eV, and an optical one of 0.75 eV. A zero can also be false where the real crystal has a lower symmetry."}, "notes": ["The calculation keeps the crystal's symmetry, so it could miss a gap that needs orbitals or charges to order, or atoms to pair.", "The remaining notes are on the crystal's structure and ground state.", "Dy is calculated as trivalent, with its 4f electrons held in the core, so their moment and levels are left out. Its PAW file is pslibrary's, regenerated with an added f projector that was set by agreement with VASP."], "caution": "The crystal's structure or ground state is in some doubt; see the notes after the results.", "structure": {"cell": {"a": 16.946, "b": 3.811, "c": 3.84}, "sites": [["Dy", "4c", 0.1456, 0.25, 0.2347], ["As", "4c", 0.0014, 0.25, 0.7165], ["S", "4c", 0.3129, 0.25, 0.2371]], "relaxed_in": "r²SCAN", "starting_structure": "a calculated one from the Open Quantum Materials Database"}, "values": {"band_gap_eV": 0.0}, "ground_state": {"method": "r²SCAN", "program": "our DFT code", "energy_above_hull_meV_per_atom": 0, "band_gap_eV": 0.0, "magnetic_order_without_4f_moments": "none"}, "notes_on_the_results": {"notes": ["The bands touch, cross or nearly do, so any gap is under 0.05 eV.", "The band edges aren't followed once the gap has closed, so how far the bands overlap or have crossed is unknown.", "The remaining notes are on the crystal's structure and ground state.", "Only estimates put some other structures of this formula higher, so one may still be lower. They rest on stored DFT results in VASP's r²SCAN, shifted by a fit to the scale of our DFT code's r²SCAN. Only the shift depends on structures that a learned potential relaxed.", "The ground state's bands, in r²SCAN, touch or overlap only slightly, and that functional can close a real gap."]}, "run_times": {"this_property": ["Our DFT code, HSE06 single point with band energies, 9 runs (12 atoms, 96 k-points): from 5.0 min (bands at 6 k-points) to 12 min (bands at 17 k-points) on 16 vCPUs (AMD EPYC), summing to 83 min."]}}